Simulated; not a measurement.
{"series": "Cl atoms in place of O in amorphous In–Zn oxide (In:Zn = 1:1)", "what_changes": "the site, named by the metals about the O that was taken out", "about": "These values are gathered from the members' own records, and the series may have further members that aren't given here. A pair of members is compared in the methods that have both. The methods disagree on it if two put it in opposite orders, each by more than any stated margin, and it's otherwise too close to tell if one is within that margin. Signs are counted likewise. A percentage is null where the mean size is within the margin. Agreement between methods doesn't show that they're right.", "quantities": [{"quantity": "the level (+1/−1) from the conduction edge, in eV", "methods_and_checks": ["Plane-wave PAW DFT in our DFT code, in periodic amorphous cells of about 72 metal atoms that a learned potential quenched and r²SCAN relaxed. r²SCAN found the structures, and the hybrids are single points there. DD-PBE0 has 1/ε∞ of exact exchange, and HISS is a double range-separated hybrid. Each site is an O that was chosen at random, apart from its cell's others. \"HSE06, relaxed\" is no single point, but has each structure converged again in HSE06. At each charge DFT relaxed starting structures about the site. Where a first round of those gave a form of the wanted sort, with an even number of electrons, a learned potential proposed more. The lowest form of that sort was taken, which needn't be the lowest in the cell. Where hops were searched, it then settled, step by step, into any lower minimum that it reaches with its charge kept, either over less than 0.2 eV or, if that minimum is no hop away, by a way no higher than its lowest hop. The film wasn't annealed about it. At +1 it's the ion Cl⁻ at the chosen O's site, or within 2.5 Å of it. At −1, r²SCAN searched for a form that traps two further electrons on metals, of which one lies within 4.2 Å of that site or of the ion. Where there is none, or the level (+1/−1) lies over the conduction edge, it's a shallow donor as far as this search shows, and any such trap is at most metastable. Its starts had the ion at or beside its site, so that form and level are for an ion that has had no time to diffuse away. Parting into a neutral vacancy and a distant ion is often lower, and is estimated apart, where both were calculated. That adds the vacancy's formation energy to that of the added ion that is its cell's lowest in r²SCAN, with no interaction or barrier. Charge 0 wasn't searched, since all three traps of one electron that we tested gave it to the band in a larger cell. A formation energy has the Fermi level at the same method's conduction edge, counts Cl from ½Cl₂ and O from ½O₂ at rest, and has Kumagai and Oba's correction for a charge's images. A level (q/q′) is the Fermi level at which those charges' lowest forms tie. Unless they say otherwise, levels are counted from the same method's conduction edge in the perfect cell, with its atoms at rest, so a positive one is in the band. The valence edge is that cell's highest filled level, and a level under it means that the holes would rather be in the band. Two charges' forms may lie at different places, and what is calculated from both then includes the energy of that move. A site that has no such form, as one that traps nothing, has no value. At 30 sites of ten such defects in three compositions, r²SCAN's search was repeated with up to twice the starts and other random shakes. Of their 55 forms, 51 kept their energy within 0.05 eV. The other four differed by 0.3 to 0.5 eV (20 to 35% of r²SCAN's mean gap), two each way, so a search can miss a lower form. The two that fell were among the five traps beside F or Cl, so the level (+1/−1) may well be too high, there by 0.15 eV. In cells four times as large, relaxed again in r²SCAN at the lower cutoff and with no new search, 55 formation energies moved by 0.13 eV, and 39 levels by 0.12 (root mean squares; both about 9% of that gap). Those of charged added O, of two holes and of two trapped electrons moved by up to 0.5. At the same structures, 16 r²SCAN levels differed in VASP by 0.04 eV, and 47 formation energies by 0.08 (root mean squares; 3 and 6% of that gap). At 15 sites this defect's formation energy at +1 was higher there, by 0.13 eV (9%) on average, for a reason that we haven't traced. From each method's conduction edge, 27 two-electron levels of added O, and of N, F or Cl in an O's place, lay on average 0.60 eV higher in r²SCAN than in the RPA with G₀W₀'s edge, and 0.42 higher in HSE06 (20 and 14% of G₀W₀'s gap). DD-PBE0's and HISS's differed from the RPA's by 2 and 4% of it (root mean squares). No energy or level of this defect in an amorphous film was compared with a measurement, so those and their trends with composition are unchecked. In crystals, the enthalpies of making ZnCl₂, GaCl₃ and InCl₃ from their metals' oxides and Cl₂, with O₂ given off, were compared with measured ones, at 298 K and with r²SCAN's harmonic modes. HSE06's were 0.06 eV off for each Cl (a root mean square; 25% of these small enthalpies), within our bar of 0.2 eV, r²SCAN's 28%, DD-PBE0's 24% and HISS's 9%. HSE06's changes between metals were off by 12% of the measured changes, within our bar of 50%. None has dispersion, which would lower these open crystals, so errors may cancel there. HSE06's gap of amorphous InGaZnO₄ is 21% under measured ones, and DD-PBE0's and HISS's are 8 to 9% over."], "members": [{"member": "cell 1, site 97 (In2Zn)", "note": "One of its forms is shallow in r²SCAN.", "HSE06": 1.14, "DD-PBE0": 0.85}, {"member": "cell 2, site 135 (In4)", "note": "One of its forms is shallow in r²SCAN.", "HSE06": 1.3, "DD-PBE0": 1.0, "HSE06, relaxed": 1.26}, {"member": "cell 3, site 139 (In3Zn)", "note": "r²SCAN found no trap at it."}, {"member": "cell 4, site 126 (In3)", "note": "Its defect led to a lower form of the cell. One of its forms is shallow in r²SCAN.", "HSE06": 1.79, "DD-PBE0": 1.51, "HSE06, relaxed": 1.75}, {"member": "cell 5, site 97 (In2Zn2)", "note": "One of its forms is shallow in r²SCAN.", "HSE06": 1.15, "DD-PBE0": 0.86}, {"member": "cell 6, site 82 (In3)", "note": "A form of it settled lower while its hops were searched. One of its forms is shallow in r²SCAN.", "HSE06": 0.71, "DD-PBE0": 0.41, "HSE06, relaxed": 0.66}, {"member": "cell 7, site 131 (In3Zn)", "note": "One of its forms is shallow in r²SCAN."}]}, {"quantity": "the formation energy at charge +1, in eV", "methods_and_checks": ["Plane-wave PAW DFT in our DFT code, in periodic amorphous cells of about 72 metal atoms that a learned potential quenched and r²SCAN relaxed. r²SCAN found the structures, and the hybrids are single points there. DD-PBE0 has 1/ε∞ of exact exchange, and HISS is a double range-separated hybrid. Each site is an O that was chosen at random, apart from its cell's others. \"HSE06, relaxed\" is no single point, but has each structure converged again in HSE06. At each charge DFT relaxed starting structures about the site. Where a first round of those gave a form of the wanted sort, with an even number of electrons, a learned potential proposed more. The lowest form of that sort was taken, which needn't be the lowest in the cell. Where hops were searched, it then settled, step by step, into any lower minimum that it reaches with its charge kept, either over less than 0.2 eV or, if that minimum is no hop away, by a way no higher than its lowest hop. The film wasn't annealed about it. At +1 it's the ion Cl⁻ at the chosen O's site, or within 2.5 Å of it. At −1, r²SCAN searched for a form that traps two further electrons on metals, of which one lies within 4.2 Å of that site or of the ion. Where there is none, or the level (+1/−1) lies over the conduction edge, it's a shallow donor as far as this search shows, and any such trap is at most metastable. Its starts had the ion at or beside its site, so that form and level are for an ion that has had no time to diffuse away. Parting into a neutral vacancy and a distant ion is often lower, and is estimated apart, where both were calculated. That adds the vacancy's formation energy to that of the added ion that is its cell's lowest in r²SCAN, with no interaction or barrier. Charge 0 wasn't searched, since all three traps of one electron that we tested gave it to the band in a larger cell. A formation energy has the Fermi level at the same method's conduction edge, counts Cl from ½Cl₂ and O from ½O₂ at rest, and has Kumagai and Oba's correction for a charge's images. A level (q/q′) is the Fermi level at which those charges' lowest forms tie. Unless they say otherwise, levels are counted from the same method's conduction edge in the perfect cell, with its atoms at rest, so a positive one is in the band. The valence edge is that cell's highest filled level, and a level under it means that the holes would rather be in the band. Two charges' forms may lie at different places, and what is calculated from both then includes the energy of that move. A site that has no such form, as one that traps nothing, has no value. At 30 sites of ten such defects in three compositions, r²SCAN's search was repeated with up to twice the starts and other random shakes. Of their 55 forms, 51 kept their energy within 0.05 eV. The other four differed by 0.3 to 0.5 eV (20 to 35% of r²SCAN's mean gap), two each way, so a search can miss a lower form. The two that fell were among the five traps beside F or Cl, so the level (+1/−1) may well be too high, there by 0.15 eV. In cells four times as large, relaxed again in r²SCAN at the lower cutoff and with no new search, 55 formation energies moved by 0.13 eV, and 39 levels by 0.12 (root mean squares; both about 9% of that gap). Those of charged added O, of two holes and of two trapped electrons moved by up to 0.5. At the same structures, 16 r²SCAN levels differed in VASP by 0.04 eV, and 47 formation energies by 0.08 (root mean squares; 3 and 6% of that gap). At 15 sites this defect's formation energy at +1 was higher there, by 0.13 eV (9%) on average, for a reason that we haven't traced. From each method's conduction edge, 27 two-electron levels of added O, and of N, F or Cl in an O's place, lay on average 0.60 eV higher in r²SCAN than in the RPA with G₀W₀'s edge, and 0.42 higher in HSE06 (20 and 14% of G₀W₀'s gap). DD-PBE0's and HISS's differed from the RPA's by 2 and 4% of it (root mean squares). No energy or level of this defect in an amorphous film was compared with a measurement, so those and their trends with composition are unchecked. In crystals, the enthalpies of making ZnCl₂, GaCl₃ and InCl₃ from their metals' oxides and Cl₂, with O₂ given off, were compared with measured ones, at 298 K and with r²SCAN's harmonic modes. HSE06's were 0.06 eV off for each Cl (a root mean square; 25% of these small enthalpies), within our bar of 0.2 eV, r²SCAN's 28%, DD-PBE0's 24% and HISS's 9%. HSE06's changes between metals were off by 12% of the measured changes, within our bar of 50%. None has dispersion, which would lower these open crystals, so errors may cancel there. HSE06's gap of amorphous InGaZnO₄ is 21% under measured ones, and DD-PBE0's and HISS's are 8 to 9% over."], "members": [{"member": "cell 1, site 97 (In2Zn)", "r²SCAN": 1.1, "HSE06": 1.27, "DD-PBE0": 1.57}, {"member": "cell 2, site 135 (In4)", "r²SCAN": 1.43, "HSE06": 1.72, "DD-PBE0": 2.01, "HSE06, relaxed": 1.75}, {"member": "cell 3, site 139 (In3Zn)", "note": "r²SCAN found no trap for further electrons at it.", "r²SCAN": 1.09, "HSE06": 1.3, "DD-PBE0": 1.59, "HSE06, relaxed": 1.33}, {"member": "cell 4, site 126 (In3)", "note": "Its defect led to a lower form of the cell.", "r²SCAN": 0.6, "HSE06": 0.79, "HSE06, relaxed": 0.82}, {"member": "cell 5, site 97 (In2Zn2)", "r²SCAN": 0.61, "DD-PBE0": 1.19, "HSE06, relaxed": 0.95}, {"member": "cell 6, site 82 (In3)", "note": "A form of it settled lower while its hops were searched.", "r²SCAN": 0.68, "HSE06": 1.01, "DD-PBE0": 1.31, "HSE06, relaxed": 1.05}, {"member": "cell 7, site 131 (In3Zn)", "r²SCAN": 0.7, "HSE06": 0.62, "DD-PBE0": 0.93, "HSE06, relaxed": 0.67}]}, {"quantity": "the formation energy at charge −1, in eV", "methods_and_checks": ["Plane-wave PAW DFT in our DFT code, in periodic amorphous cells of about 72 metal atoms that a learned potential quenched and r²SCAN relaxed. r²SCAN found the structures, and the hybrids are single points there. DD-PBE0 has 1/ε∞ of exact exchange, and HISS is a double range-separated hybrid. Each site is an O that was chosen at random, apart from its cell's others. \"HSE06, relaxed\" is no single point, but has each structure converged again in HSE06. At each charge DFT relaxed starting structures about the site. Where a first round of those gave a form of the wanted sort, with an even number of electrons, a learned potential proposed more. The lowest form of that sort was taken, which needn't be the lowest in the cell. Where hops were searched, it then settled, step by step, into any lower minimum that it reaches with its charge kept, either over less than 0.2 eV or, if that minimum is no hop away, by a way no higher than its lowest hop. The film wasn't annealed about it. At +1 it's the ion Cl⁻ at the chosen O's site, or within 2.5 Å of it. At −1, r²SCAN searched for a form that traps two further electrons on metals, of which one lies within 4.2 Å of that site or of the ion. Where there is none, or the level (+1/−1) lies over the conduction edge, it's a shallow donor as far as this search shows, and any such trap is at most metastable. Its starts had the ion at or beside its site, so that form and level are for an ion that has had no time to diffuse away. Parting into a neutral vacancy and a distant ion is often lower, and is estimated apart, where both were calculated. That adds the vacancy's formation energy to that of the added ion that is its cell's lowest in r²SCAN, with no interaction or barrier. Charge 0 wasn't searched, since all three traps of one electron that we tested gave it to the band in a larger cell. A formation energy has the Fermi level at the same method's conduction edge, counts Cl from ½Cl₂ and O from ½O₂ at rest, and has Kumagai and Oba's correction for a charge's images. A level (q/q′) is the Fermi level at which those charges' lowest forms tie. Unless they say otherwise, levels are counted from the same method's conduction edge in the perfect cell, with its atoms at rest, so a positive one is in the band. The valence edge is that cell's highest filled level, and a level under it means that the holes would rather be in the band. Two charges' forms may lie at different places, and what is calculated from both then includes the energy of that move. A site that has no such form, as one that traps nothing, has no value. At 30 sites of ten such defects in three compositions, r²SCAN's search was repeated with up to twice the starts and other random shakes. Of their 55 forms, 51 kept their energy within 0.05 eV. The other four differed by 0.3 to 0.5 eV (20 to 35% of r²SCAN's mean gap), two each way, so a search can miss a lower form. The two that fell were among the five traps beside F or Cl, so the level (+1/−1) may well be too high, there by 0.15 eV. In cells four times as large, relaxed again in r²SCAN at the lower cutoff and with no new search, 55 formation energies moved by 0.13 eV, and 39 levels by 0.12 (root mean squares; both about 9% of that gap). Those of charged added O, of two holes and of two trapped electrons moved by up to 0.5. At the same structures, 16 r²SCAN levels differed in VASP by 0.04 eV, and 47 formation energies by 0.08 (root mean squares; 3 and 6% of that gap). At 15 sites this defect's formation energy at +1 was higher there, by 0.13 eV (9%) on average, for a reason that we haven't traced. From each method's conduction edge, 27 two-electron levels of added O, and of N, F or Cl in an O's place, lay on average 0.60 eV higher in r²SCAN than in the RPA with G₀W₀'s edge, and 0.42 higher in HSE06 (20 and 14% of G₀W₀'s gap). DD-PBE0's and HISS's differed from the RPA's by 2 and 4% of it (root mean squares). No energy or level of this defect in an amorphous film was compared with a measurement, so those and their trends with composition are unchecked. In crystals, the enthalpies of making ZnCl₂, GaCl₃ and InCl₃ from their metals' oxides and Cl₂, with O₂ given off, were compared with measured ones, at 298 K and with r²SCAN's harmonic modes. HSE06's were 0.06 eV off for each Cl (a root mean square; 25% of these small enthalpies), within our bar of 0.2 eV, r²SCAN's 28%, DD-PBE0's 24% and HISS's 9%. HSE06's changes between metals were off by 12% of the measured changes, within our bar of 50%. None has dispersion, which would lower these open crystals, so errors may cancel there. HSE06's gap of amorphous InGaZnO₄ is 21% under measured ones, and DD-PBE0's and HISS's are 8 to 9% over."], "members": [{"member": "cell 1, site 97 (In2Zn)", "note": "One of its forms is shallow in r²SCAN.", "HSE06": 3.56, "DD-PBE0": 3.27, "HSE06, relaxed": 3.49}, {"member": "cell 2, site 135 (In4)", "note": "One of its forms is shallow in r²SCAN.", "HSE06": 4.32, "DD-PBE0": 4.02, "HSE06, relaxed": 4.26}, {"member": "cell 4, site 126 (In3)", "note": "Its own metals are In5. Its defect led to a lower form of the cell. One of its forms is shallow in r²SCAN.", "HSE06": 4.38, "DD-PBE0": 4.09, "HSE06, relaxed": 4.32}, {"member": "cell 5, site 97 (In2Zn2)", "note": "Its own metals are In2Zn. One of its forms is shallow in r²SCAN.", "HSE06": 3.2, "DD-PBE0": 2.91}, {"member": "cell 6, site 82 (In3)", "note": "One of its forms is shallow in r²SCAN.", "HSE06": 2.43, "DD-PBE0": 2.13, "HSE06, relaxed": 2.37}, {"member": "cell 7, site 131 (In3Zn)", "note": "Its own metals are InZn2. One of its forms is shallow in r²SCAN."}]}, {"quantity": "the Fermi level at which the ion at charge +1 would take two electrons and part into a neutral vacancy and a distant ion, from the conduction edge, in eV", "methods_and_checks": ["Plane-wave PAW DFT in our DFT code, in periodic amorphous cells of about 72 metal atoms that a learned potential quenched and r²SCAN relaxed. r²SCAN found the structures, and the hybrids are single points there. DD-PBE0 has 1/ε∞ of exact exchange, and HISS is a double range-separated hybrid. Each site is an O that was chosen at random, apart from its cell's others. \"HSE06, relaxed\" is no single point, but has each structure converged again in HSE06. At each charge DFT relaxed starting structures about the site. Where a first round of those gave a form of the wanted sort, with an even number of electrons, a learned potential proposed more. The lowest form of that sort was taken, which needn't be the lowest in the cell. Where hops were searched, it then settled, step by step, into any lower minimum that it reaches with its charge kept, either over less than 0.2 eV or, if that minimum is no hop away, by a way no higher than its lowest hop. The film wasn't annealed about it. At +1 it's the ion Cl⁻ at the chosen O's site, or within 2.5 Å of it. At −1, r²SCAN searched for a form that traps two further electrons on metals, of which one lies within 4.2 Å of that site or of the ion. Where there is none, or the level (+1/−1) lies over the conduction edge, it's a shallow donor as far as this search shows, and any such trap is at most metastable. Its starts had the ion at or beside its site, so that form and level are for an ion that has had no time to diffuse away. Parting into a neutral vacancy and a distant ion is often lower, and is estimated apart, where both were calculated. That adds the vacancy's formation energy to that of the added ion that is its cell's lowest in r²SCAN, with no interaction or barrier. Charge 0 wasn't searched, since all three traps of one electron that we tested gave it to the band in a larger cell. A formation energy has the Fermi level at the same method's conduction edge, counts Cl from ½Cl₂ and O from ½O₂ at rest, and has Kumagai and Oba's correction for a charge's images. A level (q/q′) is the Fermi level at which those charges' lowest forms tie. Unless they say otherwise, levels are counted from the same method's conduction edge in the perfect cell, with its atoms at rest, so a positive one is in the band. The valence edge is that cell's highest filled level, and a level under it means that the holes would rather be in the band. Two charges' forms may lie at different places, and what is calculated from both then includes the energy of that move. A site that has no such form, as one that traps nothing, has no value. At 30 sites of ten such defects in three compositions, r²SCAN's search was repeated with up to twice the starts and other random shakes. Of their 55 forms, 51 kept their energy within 0.05 eV. The other four differed by 0.3 to 0.5 eV (20 to 35% of r²SCAN's mean gap), two each way, so a search can miss a lower form. The two that fell were among the five traps beside F or Cl, so the level (+1/−1) may well be too high, there by 0.15 eV. In cells four times as large, relaxed again in r²SCAN at the lower cutoff and with no new search, 55 formation energies moved by 0.13 eV, and 39 levels by 0.12 (root mean squares; both about 9% of that gap). Those of charged added O, of two holes and of two trapped electrons moved by up to 0.5. At the same structures, 16 r²SCAN levels differed in VASP by 0.04 eV, and 47 formation energies by 0.08 (root mean squares; 3 and 6% of that gap). At 15 sites this defect's formation energy at +1 was higher there, by 0.13 eV (9%) on average, for a reason that we haven't traced. From each method's conduction edge, 27 two-electron levels of added O, and of N, F or Cl in an O's place, lay on average 0.60 eV higher in r²SCAN than in the RPA with G₀W₀'s edge, and 0.42 higher in HSE06 (20 and 14% of G₀W₀'s gap). DD-PBE0's and HISS's differed from the RPA's by 2 and 4% of it (root mean squares). No energy or level of this defect in an amorphous film was compared with a measurement, so those and their trends with composition are unchecked. In crystals, the enthalpies of making ZnCl₂, GaCl₃ and InCl₃ from their metals' oxides and Cl₂, with O₂ given off, were compared with measured ones, at 298 K and with r²SCAN's harmonic modes. HSE06's were 0.06 eV off for each Cl (a root mean square; 25% of these small enthalpies), within our bar of 0.2 eV, r²SCAN's 28%, DD-PBE0's 24% and HISS's 9%. HSE06's changes between metals were off by 12% of the measured changes, within our bar of 50%. None has dispersion, which would lower these open crystals, so errors may cancel there. HSE06's gap of amorphous InGaZnO₄ is 21% under measured ones, and DD-PBE0's and HISS's are 8 to 9% over."], "members": [{"member": "cell 1, site 97 (In2Zn)", "r²SCAN": 0.97, "HSE06": 0.8, "DD-PBE0": 0.51, "HSE06, relaxed": 0.77}, {"member": "cell 2, site 135 (In4)", "note": "The bare vacancy is shallow in r²SCAN.", "r²SCAN": 0.68, "HSE06": 0.51, "DD-PBE0": 0.23, "HSE06, relaxed": 0.47}, {"member": "cell 5, site 97 (In2Zn2)", "HSE06": 0.73, "DD-PBE0": 0.44, "HSE06, relaxed": 0.68}, {"member": "cell 7, site 131 (In3Zn)", "r²SCAN": 0.93, "HSE06": 0.97, "DD-PBE0": 0.67, "HSE06, relaxed": 0.92}]}, {"quantity": "the energy of filling the same site's vacancy from ½Cl₂, from charge 0 to +1, with electrons at the conduction edge, in eV", "methods_and_checks": ["Plane-wave PAW DFT in our DFT code, in periodic amorphous cells of about 72 metal atoms that a learned potential quenched and r²SCAN relaxed. r²SCAN found the structures, and the hybrids are single points there. DD-PBE0 has 1/ε∞ of exact exchange, and HISS is a double range-separated hybrid. Each site is an O that was chosen at random, apart from its cell's others. \"HSE06, relaxed\" is no single point, but has each structure converged again in HSE06. At each charge DFT relaxed starting structures about the site. Where a first round of those gave a form of the wanted sort, with an even number of electrons, a learned potential proposed more. The lowest form of that sort was taken, which needn't be the lowest in the cell. Where hops were searched, it then settled, step by step, into any lower minimum that it reaches with its charge kept, either over less than 0.2 eV or, if that minimum is no hop away, by a way no higher than its lowest hop. The film wasn't annealed about it. At +1 it's the ion Cl⁻ at the chosen O's site, or within 2.5 Å of it. At −1, r²SCAN searched for a form that traps two further electrons on metals, of which one lies within 4.2 Å of that site or of the ion. Where there is none, or the level (+1/−1) lies over the conduction edge, it's a shallow donor as far as this search shows, and any such trap is at most metastable. Its starts had the ion at or beside its site, so that form and level are for an ion that has had no time to diffuse away. Parting into a neutral vacancy and a distant ion is often lower, and is estimated apart, where both were calculated. That adds the vacancy's formation energy to that of the added ion that is its cell's lowest in r²SCAN, with no interaction or barrier. Charge 0 wasn't searched, since all three traps of one electron that we tested gave it to the band in a larger cell. A formation energy has the Fermi level at the same method's conduction edge, counts Cl from ½Cl₂ and O from ½O₂ at rest, and has Kumagai and Oba's correction for a charge's images. A level (q/q′) is the Fermi level at which those charges' lowest forms tie. Unless they say otherwise, levels are counted from the same method's conduction edge in the perfect cell, with its atoms at rest, so a positive one is in the band. The valence edge is that cell's highest filled level, and a level under it means that the holes would rather be in the band. Two charges' forms may lie at different places, and what is calculated from both then includes the energy of that move. A site that has no such form, as one that traps nothing, has no value. At 30 sites of ten such defects in three compositions, r²SCAN's search was repeated with up to twice the starts and other random shakes. Of their 55 forms, 51 kept their energy within 0.05 eV. The other four differed by 0.3 to 0.5 eV (20 to 35% of r²SCAN's mean gap), two each way, so a search can miss a lower form. The two that fell were among the five traps beside F or Cl, so the level (+1/−1) may well be too high, there by 0.15 eV. In cells four times as large, relaxed again in r²SCAN at the lower cutoff and with no new search, 55 formation energies moved by 0.13 eV, and 39 levels by 0.12 (root mean squares; both about 9% of that gap). Those of charged added O, of two holes and of two trapped electrons moved by up to 0.5. At the same structures, 16 r²SCAN levels differed in VASP by 0.04 eV, and 47 formation energies by 0.08 (root mean squares; 3 and 6% of that gap). At 15 sites this defect's formation energy at +1 was higher there, by 0.13 eV (9%) on average, for a reason that we haven't traced. From each method's conduction edge, 27 two-electron levels of added O, and of N, F or Cl in an O's place, lay on average 0.60 eV higher in r²SCAN than in the RPA with G₀W₀'s edge, and 0.42 higher in HSE06 (20 and 14% of G₀W₀'s gap). DD-PBE0's and HISS's differed from the RPA's by 2 and 4% of it (root mean squares). No energy or level of this defect in an amorphous film was compared with a measurement, so those and their trends with composition are unchecked. In crystals, the enthalpies of making ZnCl₂, GaCl₃ and InCl₃ from their metals' oxides and Cl₂, with O₂ given off, were compared with measured ones, at 298 K and with r²SCAN's harmonic modes. HSE06's were 0.06 eV off for each Cl (a root mean square; 25% of these small enthalpies), within our bar of 0.2 eV, r²SCAN's 28%, DD-PBE0's 24% and HISS's 9%. HSE06's changes between metals were off by 12% of the measured changes, within our bar of 50%. None has dispersion, which would lower these open crystals, so errors may cancel there. HSE06's gap of amorphous InGaZnO₄ is 21% under measured ones, and DD-PBE0's and HISS's are 8 to 9% over."], "members": [{"member": "cell 1, site 97 (In2Zn)", "r²SCAN": -2.34, "HSE06": -1.79, "DD-PBE0": -1.51, "HSE06, relaxed": -1.75}, {"member": "cell 2, site 135 (In4)", "note": "The bare vacancy is shallow in r²SCAN.", "r²SCAN": -2.02, "HSE06": -1.55, "DD-PBE0": -1.31, "HSE06, relaxed": -1.5}, {"member": "cell 5, site 97 (In2Zn2)", "r²SCAN": -2.85, "HSE06": -2.32, "DD-PBE0": -2.05, "HSE06, relaxed": -2.26}, {"member": "cell 7, site 131 (In3Zn)", "r²SCAN": -2.66, "HSE06": -2.53, "DD-PBE0": -2.24, "HSE06, relaxed": -2.48}], "agreement": {"margin": 0.05, "all methods": {"on_each_member's_sign": {"agree": 4, "disagree": 0}, "on_each_pair's_order": {"agree": 4, "disagree": 1, "too_close_to_tell": 1}}, "HSE06 against r²SCAN": {"on_each_member's_sign": {"agree": 4, "disagree": 0}, "on_each_pair's_order": {"agree": 5, "disagree": 1}, "mean_difference": 0.42, "mean_absolute_difference_as_percent_of_the_mean_size": 17.0, "mean_absolute_difference_in_changes_between_members_as_percent_of_their_mean_size": 47.0}, "DD-PBE0 against r²SCAN": {"on_each_member's_sign": {"agree": 4, "disagree": 0}, "on_each_pair's_order": {"agree": 5, "disagree": 1}, "mean_difference": 0.69, "mean_absolute_difference_as_percent_of_the_mean_size": 28.0, "mean_absolute_difference_in_changes_between_members_as_percent_of_their_mean_size": 47.0}, "HSE06, relaxed against r²SCAN": {"on_each_member's_sign": {"agree": 4, "disagree": 0}, "on_each_pair's_order": {"agree": 5, "disagree": 1}, "mean_difference": 0.47, "mean_absolute_difference_as_percent_of_the_mean_size": 19.0, "mean_absolute_difference_in_changes_between_members_as_percent_of_their_mean_size": 46.3}}}, {"quantity": "the energy of filling the same site's vacancy from ½Cl₂, from charge +2 to +1, with electrons at the conduction edge, in eV", "methods_and_checks": ["Plane-wave PAW DFT in our DFT code, in periodic amorphous cells of about 72 metal atoms that a learned potential quenched and r²SCAN relaxed. r²SCAN found the structures, and the hybrids are single points there. DD-PBE0 has 1/ε∞ of exact exchange, and HISS is a double range-separated hybrid. Each site is an O that was chosen at random, apart from its cell's others. \"HSE06, relaxed\" is no single point, but has each structure converged again in HSE06. At each charge DFT relaxed starting structures about the site. Where a first round of those gave a form of the wanted sort, with an even number of electrons, a learned potential proposed more. The lowest form of that sort was taken, which needn't be the lowest in the cell. Where hops were searched, it then settled, step by step, into any lower minimum that it reaches with its charge kept, either over less than 0.2 eV or, if that minimum is no hop away, by a way no higher than its lowest hop. The film wasn't annealed about it. At +1 it's the ion Cl⁻ at the chosen O's site, or within 2.5 Å of it. At −1, r²SCAN searched for a form that traps two further electrons on metals, of which one lies within 4.2 Å of that site or of the ion. Where there is none, or the level (+1/−1) lies over the conduction edge, it's a shallow donor as far as this search shows, and any such trap is at most metastable. Its starts had the ion at or beside its site, so that form and level are for an ion that has had no time to diffuse away. Parting into a neutral vacancy and a distant ion is often lower, and is estimated apart, where both were calculated. That adds the vacancy's formation energy to that of the added ion that is its cell's lowest in r²SCAN, with no interaction or barrier. Charge 0 wasn't searched, since all three traps of one electron that we tested gave it to the band in a larger cell. A formation energy has the Fermi level at the same method's conduction edge, counts Cl from ½Cl₂ and O from ½O₂ at rest, and has Kumagai and Oba's correction for a charge's images. A level (q/q′) is the Fermi level at which those charges' lowest forms tie. Unless they say otherwise, levels are counted from the same method's conduction edge in the perfect cell, with its atoms at rest, so a positive one is in the band. The valence edge is that cell's highest filled level, and a level under it means that the holes would rather be in the band. Two charges' forms may lie at different places, and what is calculated from both then includes the energy of that move. A site that has no such form, as one that traps nothing, has no value. At 30 sites of ten such defects in three compositions, r²SCAN's search was repeated with up to twice the starts and other random shakes. Of their 55 forms, 51 kept their energy within 0.05 eV. The other four differed by 0.3 to 0.5 eV (20 to 35% of r²SCAN's mean gap), two each way, so a search can miss a lower form. The two that fell were among the five traps beside F or Cl, so the level (+1/−1) may well be too high, there by 0.15 eV. In cells four times as large, relaxed again in r²SCAN at the lower cutoff and with no new search, 55 formation energies moved by 0.13 eV, and 39 levels by 0.12 (root mean squares; both about 9% of that gap). Those of charged added O, of two holes and of two trapped electrons moved by up to 0.5. At the same structures, 16 r²SCAN levels differed in VASP by 0.04 eV, and 47 formation energies by 0.08 (root mean squares; 3 and 6% of that gap). At 15 sites this defect's formation energy at +1 was higher there, by 0.13 eV (9%) on average, for a reason that we haven't traced. From each method's conduction edge, 27 two-electron levels of added O, and of N, F or Cl in an O's place, lay on average 0.60 eV higher in r²SCAN than in the RPA with G₀W₀'s edge, and 0.42 higher in HSE06 (20 and 14% of G₀W₀'s gap). DD-PBE0's and HISS's differed from the RPA's by 2 and 4% of it (root mean squares). No energy or level of this defect in an amorphous film was compared with a measurement, so those and their trends with composition are unchecked. In crystals, the enthalpies of making ZnCl₂, GaCl₃ and InCl₃ from their metals' oxides and Cl₂, with O₂ given off, were compared with measured ones, at 298 K and with r²SCAN's harmonic modes. HSE06's were 0.06 eV off for each Cl (a root mean square; 25% of these small enthalpies), within our bar of 0.2 eV, r²SCAN's 28%, DD-PBE0's 24% and HISS's 9%. HSE06's changes between metals were off by 12% of the measured changes, within our bar of 50%. None has dispersion, which would lower these open crystals, so errors may cancel there. HSE06's gap of amorphous InGaZnO₄ is 21% under measured ones, and DD-PBE0's and HISS's are 8 to 9% over."], "members": [{"member": "cell 1, site 97 (In2Zn)", "r²SCAN": -1.84, "HSE06": -1.73, "DD-PBE0": -2.05, "HSE06, relaxed": -1.78}, {"member": "cell 2, site 135 (In4)", "r²SCAN": -1.05, "HSE06, relaxed": -0.98}, {"member": "cell 3, site 139 (In3Zn)", "r²SCAN": -1.73, "HSE06": -1.59, "DD-PBE0": -1.91, "HSE06, relaxed": -1.62}, {"member": "cell 5, site 97 (In2Zn2)", "r²SCAN": -1.64, "HSE06": -1.55, "DD-PBE0": -1.86, "HSE06, relaxed": -1.6}, {"member": "cell 7, site 131 (In3Zn)", "r²SCAN": -2.34, "DD-PBE0": -2.81, "HSE06, relaxed": -2.48}]}, {"quantity": "the barrier of the lowest hop found at charge +1 (Cl moves to another place), in eV"}]}